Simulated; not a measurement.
{"formula": "Tl3MnV2F9", "space_group": "P-3m1", "property": "effective masses", "method": {"name": "r²SCAN+U without spin–orbit coupling or phonons, as the bare bands' conductivity masses, averaged over each edge's carriers at 300 K", "program": "The DFT code and BoltzTraP2 26.3.1"}, "notes": ["A carrier's mass is the harmonic mean over directions.", "The distance to the next band is the least at one k-point, among the states within 0.1 eV of the edge.", "A density-of-states mass is that of one band with both spins which would hold as many carriers.", "Spin–orbit coupling on its heavy atoms can change the masses markedly.", "The moments are held in their order, which a real crystal may have lost at 300 K. Another order, even of nearly the same energy, can halve or double a heavy mass.", "Values are capped at 50 mₑ. A heavier mass is only rough, and the interpolation's noise can make it far too light.", "These masses can depend strongly on the U, and with the same U two codes differed by a quarter in one of our tests. Real carriers in such a crystal may hop as small polarons, which are left out.", "The remaining notes are on the crystal's structure and ground state.", "In our tests on five chlorides and bromides, the gap in r²SCAN with a U was up to 1.5 eV too narrow. We have tested no fluoride, whose gap may be several eV too narrow.", "With spin–orbit coupling a gap in r²SCAN+U is usually too narrow, so it needn't be nearer the real one than the gap without.", "r²SCAN+U can choose the wrong magnetic order, or give one to a crystal that really has none."], "caution": "Some of these results are doubtful; see the notes after them.", "values": {"electron_mass_mₑ": 0.47, "electron_masses_by_direction_mₑ": {"in the ab plane": 0.47, "along c": 0.46}, "electron_density_of_states_mass_mₑ": 0.75, "effective_density_of_conduction_states_at_300_K_per_cm3": 1.6e+19, "conduction_bottom_at": "L", "distance_to_the_next_conduction_band_of_its_spin_eV": 1.07, "distance_to_the_conduction_bottom_of_the_other_spin_eV": 0.04, "hole_mass_mₑ": "over 50", "hole_masses_by_direction_mₑ": {"in the ab plane": "over 50", "along c": "over 50"}, "hole_density_of_states_mass_mₑ": 49, "effective_density_of_valence_states_at_300_K_per_cm3": 8.6e+21, "valence_top_at": "M", "distance_to_the_next_valence_band_of_its_spin_eV": 0.0, "distance_to_the_valence_top_of_the_other_spin_eV": 0.0}, "structure": {"cell": {"a": 5.951, "c": 7.289}, "sites": [["Tl", "1a", 0, 0, 0], ["Tl", "2d", "1/3", "2/3", 0.3316], ["Mn", "1b", 0, 0, 0.5], ["V", "2d", "1/3", "2/3", 0.835], ["F", "3e", 0.5, 0, 0], ["F", "6i", 0.1678, 0.8322, 0.6686]], "relaxed_in": "r²SCAN+U (U = 1.7 eV on Mn and 1 eV on V)", "starting_structure": "a calculated one from the Alexandria database"}, "ground_state": {"method": "r²SCAN+U", "program": "dft", "energy_above_hull_meV_per_atom": 1, "magnetic_order": "ferrimagnetic", "kind_of_order_is_decided_in_this_method": false}, "notes_on_the_results": {"notes": ["The valence band comes within 0.02 eV of its top at L too.", "Holes, whose edge lies at M: 56 mₑ in the ab plane and 1000 along c, with a harmonic mean of 82. Their band comes within 0.02 eV of that edge at L, where the gap counts as direct. Their density-of-states mass, that of one band with both spins which would hold as many carriers as all their valleys do, is 49.1 mₑ. At the edge's own wavevector, the next band of its spin lies 0.02 eV lower. Among the states within 0.1 eV of the edge, that vertical distance falls to zero. The other spin's edge lies at about the same level.", "The remaining notes are on the crystal's structure and ground state.", "The magnetic order is undecided, since the lowest states are too close to rank with confidence.", "In rougher runs, whose k-points may differ, another magnetic order lies only 0.2 meV per Mn or V atom above the one that is given, and has a gap in r²SCAN+U that is about 0.3 eV narrower."], "on_the_method": {"known_error": "We have no test on magnets or on bands as narrow as its holes', whose masses depend strongly on the functional and the U, and whose real carriers often hop as small polarons."}}, "run_times": {"this_property": ["r²SCAN+U single point with band energies, 6 runs (15 atoms, 288 k-points, spin-polarised): from 18 s (bands at 248 k-points) to 74 s (bands at 320 k-points) on 16 vCPUs, summing to 3.9 min.", "BoltzTraP2, band interpolation and Boltzmann transport (15 atoms, 8 bands, 645 irreducible k-points): 20 s on 4 vCPUs (Intel Xeon).", "Together these used 64 vCPU-minutes."]}}